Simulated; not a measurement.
{"formula": "Cs2CO3", "space_group": "P2_1/c", "property": "dielectric response", "method": {"name": "r²SCAN perturbation theory, at 0 K", "program": "dft", "known_error": "In our tests against measurements, in r²SCAN, electronic permittivities of main-group and closed-shell compounds were typically 4% too high (65 crystals), and static ones under 20 were 4% off (85, mostly measured at room temperature)."}, "notes": ["The indices and the reflectance, at normal incidence, hold well below the gap and above the vibrations, and the polarisability is by Clausius and Mossotti's relation. A single permittivity is a mean over directions, and the single index and the reflectance follow from the mean electronic permittivity. The principal indices are listed lowest first, and the birefringence is their spread.", "Tensors have x along a and y in the plane of a and b, and a Born tensor is that of the atom at its site's listed position, with a row for each direction of the field. An element's sites are numbered in the structure's order.", "The listed frequencies are harmonic, at Γ and transverse, with each degenerate set given once. Stability away from Γ wasn't calculated.", "The remaining notes are on the crystal's structure and ground state.", "The gap in r²SCAN is typically 20 to 30% too narrow, by our tests."], "values": {"static_permittivity": 8.67, "electronic_permittivity": 2.53, "ionic_permittivity": 6.13, "refractive_index": 1.59, "principal_refractive_indices": [1.548, 1.608, 1.619], "birefringence": 0.071, "reflectance_below_the_gap": 0.052, "electronic_polarisability_Å3_per_formula_unit": 10.3, "static_permittivity_tensor": [[9.16, 0, 2.06], [0, 7.81, 0], [2.06, 0, 9.02]], "electronic_permittivity_tensor": [[2.56, 0, -0.1], [0, 2.58, 0], [-0.1, 0, 2.46]], "born_charges_e": [{"site": "Cs1", "mean": 1.4, "tensor": [[1.33, 0.16, -0.06], [0.15, 1.42, 0.13], [-0.09, 0.16, 1.46]]}, {"site": "Cs2", "mean": 1.31, "tensor": [[1.43, 0, 0.05], [0.02, 1.33, -0.08], [0.06, -0.11, 1.19]]}, {"site": "C", "mean": 2.0, "tensor": [[2.28, 0.59, -1.23], [0.61, 2.49, 0.91], [-1.15, 0.82, 1.24]]}, {"site": "O1", "mean": -1.55, "tensor": [[-1.87, 0.23, 0.8], [0.21, -1.33, -0.35], [0.76, -0.32, -1.44]]}, {"site": "O2", "mean": -1.6, "tensor": [[-1.23, 0.07, 0.14], [0.12, -2.23, 0.57], [0.11, 0.53, -1.34]]}, {"site": "O3", "mean": -1.57, "tensor": [[-1.95, -0.65, 0.3], [-0.63, -1.67, -0.02], [0.31, 0.04, -1.1]]}], "infrared_active_frequencies_cm-1": [35, 44, 48, 55, 62, 62, 69, 72, 74, 82, 97, 118, 122, 133, 136, 139, 145, 155, 158, 166, 179, 673, 674, 679, 680, 870, 870, 1053, 1053, 1372, 1390, 1397, 1424], "permittivity_that_each_adds": [0.18, 1.12, 0.01, 0.03, 0.58, 0.14, 0.45, 0.27, 0.03, 0.11, 0.0, 0.82, 0.72, 0.36, 0.67, 0.0, 0.05, 0.29, 0.01, 0.07, 0.03, 0.0, 0.0, 0.0, 0.0, 0.0, 0.0, 0.0, 0.0, 0.08, 0.09, 0.0, 0.01], "other_optical_frequencies_cm-1": [30, 37, 41, 44, 54, 54, 57, 61, 63, 64, 74, 77, 80, 85, 116, 125, 125, 135, 138, 150, 158, 161, 164, 168, 672, 675, 680, 681, 871, 871, 1053, 1053, 1375, 1389, 1398, 1414], "highest_polar_longitudinal_frequency_cm-1": 1464}, "measured": ["Measured: static permittivity 6.53 (291 K, at 0.2 MHz).", "Measured: static permittivity 6.53 (291 K, at 200 kHz)."], "structure": {"cell": {"a": 6.105, "b": 10.106, "c": 8.301, "beta": 97.15}, "sites": [["Cs", "4e", 0.2453, 0.1976, 0.4857], ["Cs", "4e", 0.2528, 0.5886, 0.3324], ["C", "4e", 0.2675, 0.5708, 0.7389], ["O", "4e", 0.1331, 0.606, 0.8395], ["O", "4e", 0.2458, 0.044, 0.1688], ["O", "4e", 0.4252, 0.6487, 0.7073]], "relaxed_in": "r²SCAN", "starting_structure": "a calculated one from the Materials Project"}, "ground_state": {"method": "r²SCAN", "program": "dft", "energy_above_hull_meV_per_atom": 0, "magnetic_order": "none"}, "notes_on_the_results": {"notes": ["Of the 6.13 that the ions add to the mean permittivity, 1.12 comes from the vibration at 44 cm⁻¹ (kinetic energy 75% Cs and 22% O), 0.82 from that at 118 cm⁻¹ (71% O, 17% Cs and 12% C) and 0.72 from that at 122 cm⁻¹ (73% O, 16% Cs and 11% C). The lowest vibration that adds 0.1 or more is at 35 cm⁻¹ (82% Cs and 14% O), and adds 0.18. The polar vibrations' mean frequency, weighted by what each adds and taken over inverse squares, is 69 cm⁻¹.", "The lowest optical vibration's kinetic energy is 82% Cs and 17% O, and the highest one's 72% C and 28% O.", "The structure's symmetry forbids piezoelectricity."]}, "run_times": {"this_property": ["r²SCAN DFPT Γ-point phonons, permittivity and Born charges with their ground state (24 atoms, 24 k-points, further k-points of its own for the field's response): 51 s on 16 vCPUs (AMD EPYC)."]}}